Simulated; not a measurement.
{"material": "amorphous Hf₀.₆Ga₀.₄O₁.₁N₀.₄₇ on 4H-SiC", "family": "amorphous insulators on GaN and silicon carbide", "design": {"channel": "4H-SiC", "host": "Hf", "guest": "Ga", "share": 0.4, "nitrogen": 0.3}, "what": "one periodic stack of amorphous Hf₀.₆Ga₀.₄O₁.₁N₀.₄₇ and 4H-SiC(0001), with two interfaces", "formula": "Ga16Hf24C120H24N22O51Si120", "method": "Quenched from the melt with the learned potential PET-MAD, and partly relaxed in r²SCAN with the channel's inner planes held. The barriers use this stack's line-up, HSE06 edges for the channel, and dielectric-dependent PBE0 edges for the vibrating glass. The channel is two mirrored halves, whose backs are capped with hydrogen and face each other across a gap.", "check_against_measurements": {"summary": "Barriers for holes were compared with 18 photoemission values from three groups, mostly of simple oxides on GaN. A change of insulator within one group's values was 0.63 eV off, against 1.03 eV for predicting no change, but among the metal oxides alone it was hardly better than predicting no change. Barriers for electrons failed the same check (1.6 eV off, no better than no change), and oxynitrides, the interface's own dipole and the other properties are unchecked.", "properties": {"barrier for holes": {"bar": "missed, with an error in a change of 0.63 eV, where 0.5 was allowed and predicting no change gives 1.03", "least_change_taken_as_resolved": "0.65 eV"}}, "failed": {"barrier for electrons": "an error in a change of 1.63 eV, against a bar of 0.50 and 1.60 for predicting no change"}}, "known_limit": "Against 12 measured cases on GaN and SiC, ten of this method's conduction edges were within about 0.8 eV, as often high as low. MgO's was about 3 eV too low, and that of an oxide of Al and Ti 1.5 eV too high. So a change in the barrier for electrons between insulators was no better than predicting none.", "caveats": ["By our own rule, a cell is partly crystallised if its cations' strongest Bragg peak is over half a perfect crystal's. Glassy ones have 0.15 to 0.4 of it, and some lie between.", "The hybrid's gaps of these glasses can miss those of real films by about 2 eV either way. Silica's is 9.9 eV against a measured 8.9 (Afanas'ev and Stesmans, 2000), and MgO's barriers on GaN are 2.3 eV for holes and 0.1 for electrons, against a measured 1.2 and 2.8 (Supardan and colleagues, 2019)."], "against_photoemission": "This very pair wasn't compared. In the check's HfO₂ on 4H-SiC, the insulator's conduction edge over the channel's valence edge is 0.23 eV above one group's measured value, and the barrier for holes is 0.57 eV above one group's measured value. Nitrogen moves the valence edge, and this design may miss by another amount.", "quench_ps": 13.8, "partly_crystallised": false, "strongest_bragg_peak_of_the_cations": 0.324, "barriers_ev": {"electrons": 0.171, "holes": 1.01}, "r2scan_gap_at_one_k_point_ev": 2.441, "largest_force_left_ev_angstrom": 0.063, "structure_from_learned_potential": {"lattice_angstrom": [[9.228, 5.328, 0.0], [-9.228, 5.328, 0.0], [0.0, 0.0, 43.669]], "sites_fractional": [["Si", 0.998, 0.5019, 0.6276], ["Si", 0.1657, 0.8378, 0.6272], ["Si", 0.9974, 0.0027, 0.6277], ["Si", 0.163, 0.3324, 0.6258], ["Si", 0.3314, 0.6687, 0.6267], ["Si", 0.3299, 0.1681, 0.6272], ["Si", 0.5004, 0.5014, 0.6273], ["Si", 0.6634, 0.8335, 0.6296], ["Si", 0.4979, 0.0011, 0.6275], ["Si", 0.6643, 0.3363, 0.6271], ["Si", 0.8316, 0.6685, 0.628], ["Si", 0.83, 0.1668, 0.6275], ["C", 0.1645, 0.6689, 0.6134], ["C", 0.3323, 0.0021, 0.6128], ["C", 0.1641, 0.167, 0.6123], ["C", 0.3323, 0.501, 0.6136], ["C", 0.4991, 0.8348, 0.6134], ["C", 0.4981, 0.3345, 0.6129], ["C", 0.6655, 0.6684, 0.6137], ["C", 0.8294, 0.9999, 0.6136], ["C", 0.6649, 0.169, 0.6137], ["C", 0.8314, 0.5016, 0.6136], ["C", 0.9978, 0.8347, 0.6138], ["C", 0.9969, 0.3344, 0.6133], ["Si", 0.1663, 0.6672, 0.5699], ["Si", 0.3332, 0.0003, 0.5698], ["Si", 0.166, 0.1663, 0.5695], ["Si", 0.3335, 0.5003, 0.5698], ["Si", 0.5003, 0.8337, 0.5701], ["Si", 0.4997, 0.3335, 0.5697], ["Si", 0.6666, 0.6673, 0.5702], ["Si", 0.8324, 0.9996, 0.5703], ["Si", 0.6662, 0.1669, 0.57], ["Si", 0.8329, 0.5003, 0.57], ["Si", 0.9995, 0.8336, 0.5701], ["Si", 0.9992, 0.3332, 0.5698], ["C", 0.1667, 0.5, 0.5556], ["C", 0.3333, 0.8333, 0.5556], ["C", 0.1667, 1.0, 0.5556], ["C", 0.3333, 0.3333, 0.5556], ["C", 0.5, 0.6667, 0.5556], ["C", 0.5, 0.1667, 0.5556], ["C", 0.6667, 0.5, 0.5556], ["C", 0.8333, 0.8333, 0.5556], ["C", 0.6667, 1.0, 0.5556], ["C", 0.8333, 0.3333, 0.5556], ["C", 0.0, 0.6667, 0.5556], ["C", 0.0, 0.1667, 0.5556], ["Si", 0.1667, 0.5, 0.5122], ["Si", 0.3333, 0.8333, 0.5122], ["Si", 0.1667, 1.0, 0.5122], ["Si", 0.3333, 0.3333, 0.5122], ["Si", 0.5, 0.6667, 0.5122], ["Si", 0.5, 0.1667, 0.5122], ["Si", 0.6667, 0.5, 0.5122], ["Si", 0.8333, 0.8333, 0.5122], ["Si", 0.6667, 1.0, 0.5122], ["Si", 0.8333, 0.3333, 0.5122], ["Si", 0.0, 0.6667, 0.5122], ["Si", 0.0, 0.1667, 0.5122], ["C", 0.1667, 0.6667, 0.4978], ["C", 0.3333, 0.0, 0.4978], ["C", 0.1667, 0.1667, 0.4978], ["C", 0.3333, 0.5, 0.4978], ["C", 0.5, 0.8333, 0.4978], ["C", 0.5, 0.3333, 0.4978], ["C", 0.6667, 0.6667, 0.4978], ["C", 0.8333, 0.0, 0.4978], ["C", 0.6667, 0.1667, 0.4978], ["C", 0.8333, 0.5, 0.4978], ["C", 0.0, 0.8333, 0.4978], ["C", 0.0, 0.3333, 0.4978], ["Si", 0.1667, 0.6667, 0.4546], ["Si", 0.3333, 0.0, 0.4546], ["Si", 0.1667, 0.1667, 0.4546], ["Si", 0.3333, 0.5, 0.4546], ["Si", 0.5, 0.8333, 0.4546], ["Si", 0.5, 0.3333, 0.4546], ["Si", 0.6667, 0.6667, 0.4546], ["Si", 0.8333, 0.0, 0.4546], ["Si", 0.6667, 0.1667, 0.4546], ["Si", 0.8333, 0.5, 0.4546], ["Si", 0.0, 0.8333, 0.4546], ["Si", 0.0, 0.3333, 0.4546], ["C", 1.0, 0.5, 0.4403], ["C", 0.1667, 0.8333, 0.4403], ["C", 0.0, 0.0, 0.4403], ["C", 0.1667, 0.3333, 0.4403], ["C", 0.3333, 0.6667, 0.4403], ["C", 0.3333, 0.1667, 0.4403], ["C", 0.5, 0.5, 0.4403], ["C", 0.6667, 0.8333, 0.4403], ["C", 0.5, 1.0, 0.4403], ["C", 0.6667, 0.3333, 0.4403], ["C", 0.8333, 0.6667, 0.4403], ["C", 0.8333, 0.1667, 0.4403], ["Si", 1.0, 0.5, 0.3969], ["Si", 0.1667, 0.8333, 0.3969], ["Si", 0.0, 0.0, 0.3969], ["Si", 0.1667, 0.3333, 0.3969], ["Si", 0.3333, 0.6667, 0.3969], ["Si", 0.3333, 0.1667, 0.3969], ["Si", 0.5, 0.5, 0.3969], ["Si", 0.6667, 0.8333, 0.3969], ["Si", 0.5, 1.0, 0.3969], ["Si", 0.6667, 0.3333, 0.3969], ["Si", 0.8333, 0.6667, 0.3969], ["Si", 0.8333, 0.1667, 0.3969], ["C", 0.1667, 0.6667, 0.3825], ["C", 0.3333, 0.0, 0.3825], ["C", 0.1667, 0.1667, 0.3825], ["C", 0.3333, 0.5, 0.3825], ["C", 0.5, 0.8333, 0.3825], ["C", 0.5, 0.3333, 0.3825], ["C", 0.6667, 0.6667, 0.3825], ["C", 0.8333, 0.0, 0.3825], ["C", 0.6667, 0.1667, 0.3825], ["C", 0.8333, 0.5, 0.3825], ["C", 0.0, 0.8333, 0.3825], ["C", 0.0, 0.3333, 0.3825], ["H", 0.1667, 0.6667, 0.358], ["H", 0.3333, 0.0, 0.358], ["H", 0.1667, 0.1667, 0.358], ["H", 0.3333, 0.5, 0.358], ["H", 0.5, 0.8333, 0.358], ["H", 0.5, 0.3333, 0.358], ["H", 0.6667, 0.6667, 0.358], ["H", 0.8333, 0.0, 0.358], ["H", 0.6667, 0.1667, 0.358], ["H", 0.8333, 0.5, 0.358], ["H", 0.0, 0.8333, 0.358], ["H", 0.0, 0.3333, 0.358], ["Si", 0.0011, 0.5016, 0.0005], ["Si", 0.1647, 0.8328, 0.0001], ["Si", 0.0, 0.0005, 0.9995], ["Si", 0.1676, 0.3375, 0.0], ["Si", 0.3341, 0.6692, 0.9988], ["Si", 0.3358, 0.1699, 0.0], ["Si", 0.4992, 0.5012, 0.9997], ["Si", 0.6658, 0.8356, 1.0], ["Si", 0.5002, 0.9989, 0.9983], ["Si", 0.6692, 0.3385, 0.9989], ["Si", 0.8337, 0.6695, 0.0016], ["Si", 0.8362, 0.1677, 0.9984], ["C", 0.1676, 0.6676, 0.014], ["C", 0.3337, 0.0009, 0.0136], ["C", 0.1679, 0.1695, 0.0135], ["C", 0.3335, 0.503, 0.0139], ["C", 0.4992, 0.8339, 0.0138], ["C", 0.5014, 0.3356, 0.0144], ["C", 0.6659, 0.6685, 0.0142], ["C", 0.8332, 0.0009, 0.0142], ["C", 0.6675, 0.168, 0.0129], ["C", 0.8352, 0.5026, 0.0144], ["C", 0.0006, 0.8349, 0.0149], ["C", 0.0003, 0.3348, 0.0142], ["Si", 0.167, 0.6668, 0.0576], ["Si", 0.3338, 0.0004, 0.0573], ["Si", 0.167, 0.1673, 0.0573], ["Si", 0.3333, 0.5006, 0.0574], ["Si", 0.4998, 0.8335, 0.0574], ["Si", 0.5002, 0.3335, 0.0575], ["Si", 0.6664, 0.6671, 0.0577], ["Si", 0.8331, 0.0002, 0.0574], ["Si", 0.6667, 0.1667, 0.0568], ["Si", 0.8336, 0.5001, 0.0578], ["Si", 0.0002, 0.8338, 0.0579], ["Si", 0.9998, 0.3334, 0.0576], ["C", 0.1667, 0.5, 0.0719], ["C", 0.3333, 0.8333, 0.0719], ["C", 0.1667, 1.0, 0.0719], ["C", 0.3333, 0.3333, 0.0719], ["C", 0.5, 0.6667, 0.0719], ["C", 0.5, 0.1667, 0.0719], ["C", 0.6667, 0.5, 0.0719], ["C", 0.8333, 0.8333, 0.0719], ["C", 0.6667, 1.0, 0.0719], ["C", 0.8333, 0.3333, 0.0719], ["C", 0.0, 0.6667, 0.0719], ["C", 0.0, 0.1667, 0.0719], ["Si", 0.1667, 0.5, 0.1153], ["Si", 0.3333, 0.8333, 0.1153], ["Si", 0.1667, 1.0, 0.1153], ["Si", 0.3333, 0.3333, 0.1153], ["Si", 0.5, 0.6667, 0.1153], ["Si", 0.5, 0.1667, 0.1153], ["Si", 0.6667, 0.5, 0.1153], ["Si", 0.8333, 0.8333, 0.1153], ["Si", 0.6667, 1.0, 0.1153], ["Si", 0.8333, 0.3333, 0.1153], ["Si", 0.0, 0.6667, 0.1153], ["Si", 0.0, 0.1667, 0.1153], ["C", 0.1667, 0.6667, 0.1298], ["C", 0.3333, 0.0, 0.1298], ["C", 0.1667, 0.1667, 0.1298], ["C", 0.3333, 0.5, 0.1298], ["C", 0.5, 0.8333, 0.1298], ["C", 0.5, 0.3333, 0.1298], ["C", 0.6667, 0.6667, 0.1298], ["C", 0.8333, 0.0, 0.1298], ["C", 0.6667, 0.1667, 0.1298], ["C", 0.8333, 0.5, 0.1298], ["C", 0.0, 0.8333, 0.1298], ["C", 0.0, 0.3333, 0.1298], ["Si", 0.1667, 0.6667, 0.173], ["Si", 0.3333, 0.0, 0.173], ["Si", 0.1667, 0.1667, 0.173], ["Si", 0.3333, 0.5, 0.173], ["Si", 0.5, 0.8333, 0.173], ["Si", 0.5, 0.3333, 0.173], ["Si", 0.6667, 0.6667, 0.173], ["Si", 0.8333, 0.0, 0.173], ["Si", 0.6667, 0.1667, 0.173], ["Si", 0.8333, 0.5, 0.173], ["Si", 0.0, 0.8333, 0.173], ["Si", 0.0, 0.3333, 0.173], ["C", 1.0, 0.5, 0.1873], ["C", 0.1667, 0.8333, 0.1873], ["C", 0.0, 0.0, 0.1873], ["C", 0.1667, 0.3333, 0.1873], ["C", 0.3333, 0.6667, 0.1873], ["C", 0.3333, 0.1667, 0.1873], ["C", 0.5, 0.5, 0.1873], ["C", 0.6667, 0.8333, 0.1873], ["C", 0.5, 1.0, 0.1873], ["C", 0.6667, 0.3333, 0.1873], ["C", 0.8333, 0.6667, 0.1873], ["C", 0.8333, 0.1667, 0.1873], ["Si", 1.0, 0.5, 0.2306], ["Si", 0.1667, 0.8333, 0.2306], ["Si", 0.0, 0.0, 0.2306], ["Si", 0.1667, 0.3333, 0.2306], ["Si", 0.3333, 0.6667, 0.2306], ["Si", 0.3333, 0.1667, 0.2306], ["Si", 0.5, 0.5, 0.2306], ["Si", 0.6667, 0.8333, 0.2306], ["Si", 0.5, 1.0, 0.2306], ["Si", 0.6667, 0.3333, 0.2306], ["Si", 0.8333, 0.6667, 0.2306], ["Si", 0.8333, 0.1667, 0.2306], ["C", 0.1667, 0.6667, 0.2451], ["C", 0.3333, 0.0, 0.2451], ["C", 0.1667, 0.1667, 0.2451], ["C", 0.3333, 0.5, 0.2451], ["C", 0.5, 0.8333, 0.2451], ["C", 0.5, 0.3333, 0.2451], ["C", 0.6667, 0.6667, 0.2451], ["C", 0.8333, 0.0, 0.2451], ["C", 0.6667, 0.1667, 0.2451], ["C", 0.8333, 0.5, 0.2451], ["C", 0.0, 0.8333, 0.2451], ["C", 0.0, 0.3333, 0.2451], ["H", 0.1667, 0.6667, 0.2696], ["H", 0.3333, 0.0, 0.2696], ["H", 0.1667, 0.1667, 0.2696], ["H", 0.3333, 0.5, 0.2696], ["H", 0.5, 0.8333, 0.2696], ["H", 0.5, 0.3333, 0.2696], ["H", 0.6667, 0.6667, 0.2696], ["H", 0.8333, 0.0, 0.2696], ["H", 0.6667, 0.1667, 0.2696], ["H", 0.8333, 0.5, 0.2696], ["H", 0.0, 0.8333, 0.2696], ["H", 0.0, 0.3333, 0.2696], ["Hf", 0.0096, 0.1657, 0.9354], ["Hf", 0.0237, 0.9068, 0.872], ["O", 0.6553, 0.3412, 0.6658], ["O", 0.6178, 0.9977, 0.7758], ["Hf", 0.3137, 0.9868, 0.9368], ["O", 0.5026, 0.4965, 0.6654], ["O", 0.9984, 0.6876, 0.7811], ["O", 0.0103, 0.5096, 0.8299], ["Hf", 0.6789, 0.1764, 0.937], ["Hf", 0.0071, 0.4932, 0.7092], ["Hf", 0.3764, 0.0584, 0.8705], ["O", 0.6594, 0.5099, 0.7887], ["Hf", 0.9606, 0.0245, 0.7581], ["Ga", 0.6856, 0.0608, 0.864], ["Ga", 0.8414, 0.855, 0.693], ["N", 0.995, 0.9979, 0.9607], ["N", 0.4901, 0.8368, 0.7208], ["O", 0.9166, 0.7444, 0.9065], ["Hf", 0.6739, 0.0089, 0.6991], ["O", 0.489, 0.3362, 0.7181], ["O", 0.37, 0.5321, 0.7158], ["O", 0.6601, 0.8311, 0.9618], ["N", 0.5182, 0.5843, 0.848], ["N", 0.0517, 0.5805, 0.899], ["Ga", 0.2856, 0.4865, 0.7962], ["O", 0.4931, 0.1717, 0.9108], ["N", 0.6593, 0.9216, 0.8371], ["N", 0.204, 0.3739, 0.8347], ["O", 0.8091, 0.3446, 0.9089], ["N", 0.4967, 0.9886, 0.9583], ["O", 0.8364, 0.6752, 0.9634], ["O", 0.6816, 0.5055, 0.9105], ["Hf", 0.894, 0.4274, 0.8679], ["O", 0.9948, 0.5045, 0.6649], ["O", 0.1621, 0.346, 0.9616], ["O", 0.0148, 0.8754, 0.7191], ["N", 0.4979, 0.0043, 0.6673], ["N", 0.8343, 0.5009, 0.7274], ["O", 0.5809, 0.1522, 0.8487], ["Ga", 0.1577, 0.0092, 0.688], ["O", 0.0259, 0.3267, 0.7155], ["Hf", 0.1314, 0.8334, 0.7505], ["Ga", 0.6559, 0.177, 0.7641], ["Ga", 0.0445, 0.2368, 0.8626], ["N", 0.7822, 0.3346, 0.7896], ["N", 0.8474, 0.172, 0.9589], ["O", 0.3031, 0.6856, 0.8433], ["Hf", 0.3344, 0.4753, 0.8735], ["N", 0.3711, 0.8888, 0.9], ["O", 0.1609, 0.6973, 0.721], ["Hf", 0.8298, 0.835, 0.9349], ["Hf", 0.8672, 0.5427, 0.9321], ["O", 0.1635, 0.8315, 0.9625], ["N", 0.4638, 0.6691, 0.789], ["Ga", 0.4598, 0.8191, 0.7643], ["O", 0.1353, 0.5056, 0.7806], ["O", 0.6605, 0.0218, 0.9053], ["O", 0.4971, 0.1973, 0.7775], ["Ga", 0.5005, 0.7417, 0.833], ["Hf", 0.3197, 0.3598, 0.6932], ["Ga", 0.9664, 0.3451, 0.7965], ["Hf", 0.4938, 0.1691, 0.6912], ["O", 0.7316, 0.4591, 0.8519], ["O", 0.3035, 0.3225, 0.7824], ["N", 0.3278, 0.1724, 0.6665], ["O", 0.3964, 0.3615, 0.8961], ["N", 0.8528, 0.0194, 0.718], ["O", 0.8256, 0.6644, 0.666], ["Hf", 0.6938, 0.6328, 0.8737], ["O", 0.3163, 0.0075, 0.7191], ["O", 0.6477, 0.7535, 0.9056], ["N", 0.9987, 0.0089, 0.6671], ["N", 0.9436, 0.162, 0.7881], ["N", 0.6628, 0.8349, 0.6692], ["O", 0.3454, 0.1732, 0.9616], ["Hf", 0.3271, 0.8215, 0.6921], ["O", 0.8538, 0.7705, 0.8481], ["O", 0.33, 0.6758, 0.6645], ["O", 0.6862, 0.6819, 0.7161], ["O", 0.2133, 0.0293, 0.8996], ["Ga", 0.5251, 0.6937, 0.6997], ["N", 0.6798, 0.3547, 0.9597], ["Hf", 0.5058, 0.8204, 0.926], ["O", 0.1588, 0.0216, 0.7713], ["Ga", 0.9867, 0.1722, 0.69], ["O", 0.3826, 0.2052, 0.8351], ["N", 0.1799, 0.8592, 0.8487], ["O", 0.6434, 0.1646, 0.7215], ["Ga", 0.7666, 0.9929, 0.8019], ["O", 0.3456, 0.6246, 0.9045], ["Ga", 0.8234, 0.5146, 0.7706], ["Hf", 0.1575, 0.7063, 0.8145], ["O", 0.9312, 0.0041, 0.9021], ["O", 0.8687, 0.2287, 0.8555], ["Ga", 0.2257, 0.2179, 0.8215], ["O", 0.4913, 0.4939, 0.9625], ["N", 0.1098, 0.3346, 0.9005], ["O", 0.2911, 0.8248, 0.7778], ["O", 0.175, 0.8519, 0.6652], ["Ga", 0.6477, 0.6749, 0.7862], ["Hf", 0.1616, 0.5078, 0.9302], ["Hf", 0.5977, 0.3162, 0.8198], ["O", 0.008, 0.5103, 0.9619], ["Ga", 0.2164, 0.7374, 0.8793], ["O", 0.1895, 0.1836, 0.7199], ["Hf", 0.5017, 0.3563, 0.933], ["Hf", 0.3369, 0.1986, 0.7543], ["N", 0.7997, 0.8545, 0.7784], ["Hf", 0.6968, 0.5162, 0.6986], ["O", 0.0687, 0.0864, 0.8458], ["O", 0.8277, 0.1636, 0.6654], ["O", 0.3333, 0.669, 0.9605], ["O", 0.1582, 0.3263, 0.6636]]}, "structure_after_r2scan": {"lattice_angstrom": [[9.228, 5.328, 0.0], [-9.228, 5.328, 0.0], [0.0, 0.0, 43.669]], "sites_fractional": [["Si", 0.998, 0.4989, 0.6278], ["Si", 0.166, 0.8345, 0.6273], ["Si", 0.9982, 0.0001, 0.6278], ["Si", 0.1637, 0.3301, 0.6261], ["Si", 0.3315, 0.6656, 0.6268], ["Si", 0.3305, 0.1654, 0.6275], ["Si", 0.5003, 0.4983, 0.6275], ["Si", 0.6637, 0.83, 0.6297], ["Si", 0.4982, 0.9979, 0.6278], ["Si", 0.6647, 0.3336, 0.6272], ["Si", 0.8318, 0.6657, 0.6282], ["Si", 0.8306, 0.1641, 0.6276], ["C", 0.1644, 0.6659, 0.6135], ["C", 0.3325, 0.9994, 0.6129], ["C", 0.1646, 0.165, 0.6124], ["C", 0.3325, 0.4987, 0.6136], ["C", 0.4992, 0.8318, 0.6135], ["C", 0.4985, 0.3321, 0.613], ["C", 0.6656, 0.6655, 0.6138], ["C", 0.8301, 0.9975, 0.6137], ["C", 0.6654, 0.1667, 0.6138], ["C", 0.8318, 0.4994, 0.6137], ["C", 0.9981, 0.8322, 0.6139], ["C", 0.9975, 0.332, 0.6134], ["Si", 0.1662, 0.6667, 0.57], ["Si", 0.3333, 0.9999, 0.5699], ["Si", 0.1662, 0.1659, 0.5697], ["Si", 0.3335, 0.4998, 0.5699], ["Si", 0.5003, 0.8333, 0.5702], ["Si", 0.4996, 0.333, 0.5699], ["Si", 0.6665, 0.6667, 0.5703], ["Si", 0.8324, 0.9991, 0.5703], ["Si", 0.6663, 0.1665, 0.5701], ["Si", 0.8329, 0.4999, 0.5701], ["Si", 0.9995, 0.8331, 0.5702], ["Si", 0.9993, 0.3328, 0.5699], ["C", 0.1667, 0.5, 0.5556], ["C", 0.3333, 0.8333, 0.5556], ["C", 0.1667, 1.0, 0.5556], ["C", 0.3333, 0.3333, 0.5556], ["C", 0.5, 0.6667, 0.5556], ["C", 0.5, 0.1667, 0.5556], ["C", 0.6667, 0.5, 0.5556], ["C", 0.8333, 0.8333, 0.5556], ["C", 0.6667, 1.0, 0.5556], ["C", 0.8333, 0.3333, 0.5556], ["C", 0.0, 0.6667, 0.5556], ["C", 0.0, 0.1667, 0.5556], ["Si", 0.1667, 0.5, 0.5122], ["Si", 0.3333, 0.8333, 0.5122], ["Si", 0.1667, 1.0, 0.5122], ["Si", 0.3333, 0.3333, 0.5122], ["Si", 0.5, 0.6667, 0.5122], ["Si", 0.5, 0.1667, 0.5122], ["Si", 0.6667, 0.5, 0.5122], ["Si", 0.8333, 0.8333, 0.5122], ["Si", 0.6667, 1.0, 0.5122], ["Si", 0.8333, 0.3333, 0.5122], ["Si", 0.0, 0.6667, 0.5122], ["Si", 0.0, 0.1667, 0.5122], ["C", 0.1667, 0.6667, 0.4978], ["C", 0.3333, 0.0, 0.4978], ["C", 0.1667, 0.1667, 0.4978], ["C", 0.3333, 0.5, 0.4978], ["C", 0.5, 0.8333, 0.4978], ["C", 0.5, 0.3333, 0.4978], ["C", 0.6667, 0.6667, 0.4978], ["C", 0.8333, 0.0, 0.4978], ["C", 0.6667, 0.1667, 0.4978], ["C", 0.8333, 0.5, 0.4978], ["C", 0.0, 0.8333, 0.4978], ["C", 0.0, 0.3333, 0.4978], ["Si", 0.1667, 0.6667, 0.4546], ["Si", 0.3333, 0.0, 0.4546], ["Si", 0.1667, 0.1667, 0.4546], ["Si", 0.3333, 0.5, 0.4546], ["Si", 0.5, 0.8333, 0.4546], ["Si", 0.5, 0.3333, 0.4546], ["Si", 0.6667, 0.6667, 0.4546], ["Si", 0.8333, 0.0, 0.4546], ["Si", 0.6667, 0.1667, 0.4546], ["Si", 0.8333, 0.5, 0.4546], ["Si", 0.0, 0.8333, 0.4546], ["Si", 0.0, 0.3333, 0.4546], ["C", 1.0, 0.5, 0.4403], ["C", 0.1667, 0.8333, 0.4403], ["C", 0.0, 0.0, 0.4403], ["C", 0.1667, 0.3333, 0.4403], ["C", 0.3333, 0.6667, 0.4403], ["C", 0.3333, 0.1667, 0.4403], ["C", 0.5, 0.5, 0.4403], ["C", 0.6667, 0.8333, 0.4403], ["C", 0.5, 1.0, 0.4403], ["C", 0.6667, 0.3333, 0.4403], ["C", 0.8333, 0.6667, 0.4403], ["C", 0.8333, 0.1667, 0.4403], ["Si", 1.0, 0.5, 0.3969], ["Si", 0.1667, 0.8333, 0.3969], ["Si", 0.0, 0.0, 0.3969], ["Si", 0.1667, 0.3333, 0.3969], ["Si", 0.3333, 0.6667, 0.3969], ["Si", 0.3333, 0.1667, 0.3969], ["Si", 0.5, 0.5, 0.3969], ["Si", 0.6667, 0.8333, 0.3969], ["Si", 0.5, 1.0, 0.3969], ["Si", 0.6667, 0.3333, 0.3969], ["Si", 0.8333, 0.6667, 0.3969], ["Si", 0.8333, 0.1667, 0.3969], ["C", 0.1667, 0.6667, 0.3825], ["C", 0.3333, 0.0, 0.3825], ["C", 0.1667, 0.1667, 0.3825], ["C", 0.3333, 0.5, 0.3825], ["C", 0.5, 0.8333, 0.3825], ["C", 0.5, 0.3333, 0.3825], ["C", 0.6667, 0.6667, 0.3825], ["C", 0.8333, 0.0, 0.3825], ["C", 0.6667, 0.1667, 0.3825], ["C", 0.8333, 0.5, 0.3825], ["C", 0.0, 0.8333, 0.3825], ["C", 0.0, 0.3333, 0.3825], ["H", 0.1667, 0.6667, 0.358], ["H", 0.3333, 0.0, 0.358], ["H", 0.1667, 0.1667, 0.358], ["H", 0.3333, 0.5, 0.358], ["H", 0.5, 0.8333, 0.358], ["H", 0.5, 0.3333, 0.358], ["H", 0.6667, 0.6667, 0.358], ["H", 0.8333, 0.0, 0.358], ["H", 0.6667, 0.1667, 0.358], ["H", 0.8333, 0.5, 0.358], ["H", 0.0, 0.8333, 0.358], ["H", 0.0, 0.3333, 0.358], ["Si", 0.0023, 0.5012, 0.0005], ["Si", 0.1652, 0.832, 0.0004], ["Si", 0.0002, 0.9993, 0.9997], ["Si", 0.1679, 0.3361, 0.0003], ["Si", 0.3349, 0.6681, 0.9992], ["Si", 0.3363, 0.1686, 0.0002], ["Si", 0.4993, 0.4993, 0.9999], ["Si", 0.6669, 0.8341, 0.0002], ["Si", 0.501, 0.9975, 0.9984], ["Si", 0.6699, 0.3371, 0.9989], ["Si", 0.8345, 0.6681, 0.0015], ["Si", 0.837, 0.1666, 0.9987], ["C", 0.1686, 0.6671, 0.0142], ["C", 0.3344, 1.0, 0.0137], ["C", 0.1687, 0.1686, 0.0136], ["C", 0.334, 0.5017, 0.014], ["C", 0.5004, 0.8327, 0.014], ["C", 0.5019, 0.3343, 0.0144], ["C", 0.6665, 0.6668, 0.0142], ["C", 0.8336, 0.9998, 0.0144], ["C", 0.6681, 0.167, 0.0129], ["C", 0.8361, 0.5018, 0.0144], ["C", 0.0009, 0.8338, 0.015], ["C", 0.0011, 0.3343, 0.0143], ["Si", 0.1671, 0.6666, 0.0575], ["Si", 0.3338, 0.0001, 0.0573], ["Si", 0.167, 0.167, 0.0573], ["Si", 0.3333, 0.5003, 0.0574], ["Si", 0.5, 0.8333, 0.0574], ["Si", 0.5004, 0.3332, 0.0575], ["Si", 0.6664, 0.6667, 0.0575], ["Si", 0.833, 0.9999, 0.0574], ["Si", 0.6667, 0.1664, 0.0568], ["Si", 0.8337, 0.5, 0.0576], ["Si", 0.0001, 0.8335, 0.0578], ["Si", 0.9998, 0.3333, 0.0575], ["C", 0.1667, 0.5, 0.0719], ["C", 0.3333, 0.8333, 0.0719], ["C", 0.1667, 1.0, 0.0719], ["C", 0.3333, 0.3333, 0.0719], ["C", 0.5, 0.6667, 0.0719], ["C", 0.5, 0.1667, 0.0719], ["C", 0.6667, 0.5, 0.0719], ["C", 0.8333, 0.8333, 0.0719], ["C", 0.6667, 1.0, 0.0719], ["C", 0.8333, 0.3333, 0.0719], ["C", 0.0, 0.6667, 0.0719], ["C", 0.0, 0.1667, 0.0719], ["Si", 0.1667, 0.5, 0.1153], ["Si", 0.3333, 0.8333, 0.1153], ["Si", 0.1667, 1.0, 0.1153], ["Si", 0.3333, 0.3333, 0.1153], ["Si", 0.5, 0.6667, 0.1153], ["Si", 0.5, 0.1667, 0.1153], ["Si", 0.6667, 0.5, 0.1153], ["Si", 0.8333, 0.8333, 0.1153], ["Si", 0.6667, 1.0, 0.1153], ["Si", 0.8333, 0.3333, 0.1153], ["Si", 0.0, 0.6667, 0.1153], ["Si", 0.0, 0.1667, 0.1153], ["C", 0.1667, 0.6667, 0.1298], ["C", 0.3333, 0.0, 0.1298], ["C", 0.1667, 0.1667, 0.1298], ["C", 0.3333, 0.5, 0.1298], ["C", 0.5, 0.8333, 0.1298], ["C", 0.5, 0.3333, 0.1298], ["C", 0.6667, 0.6667, 0.1298], ["C", 0.8333, 0.0, 0.1298], ["C", 0.6667, 0.1667, 0.1298], ["C", 0.8333, 0.5, 0.1298], ["C", 0.0, 0.8333, 0.1298], ["C", 0.0, 0.3333, 0.1298], ["Si", 0.1667, 0.6667, 0.173], ["Si", 0.3333, 0.0, 0.173], ["Si", 0.1667, 0.1667, 0.173], ["Si", 0.3333, 0.5, 0.173], ["Si", 0.5, 0.8333, 0.173], ["Si", 0.5, 0.3333, 0.173], ["Si", 0.6667, 0.6667, 0.173], ["Si", 0.8333, 0.0, 0.173], ["Si", 0.6667, 0.1667, 0.173], ["Si", 0.8333, 0.5, 0.173], ["Si", 0.0, 0.8333, 0.173], ["Si", 0.0, 0.3333, 0.173], ["C", 1.0, 0.5, 0.1873], ["C", 0.1667, 0.8333, 0.1873], ["C", 0.0, 0.0, 0.1873], ["C", 0.1667, 0.3333, 0.1873], ["C", 0.3333, 0.6667, 0.1873], ["C", 0.3333, 0.1667, 0.1873], ["C", 0.5, 0.5, 0.1873], ["C", 0.6667, 0.8333, 0.1873], ["C", 0.5, 1.0, 0.1873], ["C", 0.6667, 0.3333, 0.1873], ["C", 0.8333, 0.6667, 0.1873], ["C", 0.8333, 0.1667, 0.1873], ["Si", 1.0, 0.5, 0.2306], ["Si", 0.1667, 0.8333, 0.2306], ["Si", 0.0, 0.0, 0.2306], ["Si", 0.1667, 0.3333, 0.2306], ["Si", 0.3333, 0.6667, 0.2306], ["Si", 0.3333, 0.1667, 0.2306], ["Si", 0.5, 0.5, 0.2306], ["Si", 0.6667, 0.8333, 0.2306], ["Si", 0.5, 1.0, 0.2306], ["Si", 0.6667, 0.3333, 0.2306], ["Si", 0.8333, 0.6667, 0.2306], ["Si", 0.8333, 0.1667, 0.2306], ["C", 0.1667, 0.6667, 0.2451], ["C", 0.3333, 0.0, 0.2451], ["C", 0.1667, 0.1667, 0.2451], ["C", 0.3333, 0.5, 0.2451], ["C", 0.5, 0.8333, 0.2451], ["C", 0.5, 0.3333, 0.2451], ["C", 0.6667, 0.6667, 0.2451], ["C", 0.8333, 0.0, 0.2451], ["C", 0.6667, 0.1667, 0.2451], ["C", 0.8333, 0.5, 0.2451], ["C", 0.0, 0.8333, 0.2451], ["C", 0.0, 0.3333, 0.2451], ["H", 0.1667, 0.6667, 0.2696], ["H", 0.3333, 0.0, 0.2696], ["H", 0.1667, 0.1667, 0.2696], ["H", 0.3333, 0.5, 0.2696], ["H", 0.5, 0.8333, 0.2696], ["H", 0.5, 0.3333, 0.2696], ["H", 0.6667, 0.6667, 0.2696], ["H", 0.8333, 0.0, 0.2696], ["H", 0.6667, 0.1667, 0.2696], ["H", 0.8333, 0.5, 0.2696], ["H", 0.0, 0.8333, 0.2696], ["H", 0.0, 0.3333, 0.2696], ["Hf", 0.0091, 0.163, 0.9354], ["Hf", 0.028, 0.9013, 0.8716], ["O", 0.656, 0.3367, 0.6659], ["O", 0.621, 0.988, 0.7764], ["Hf", 0.3148, 0.9837, 0.937], ["O", 0.5012, 0.4919, 0.6657], ["O", 0.0014, 0.6769, 0.7815], ["O", 0.0182, 0.5039, 0.8305], ["Hf", 0.6801, 0.173, 0.937], ["Hf", 0.0112, 0.4873, 0.709], ["Hf", 0.382, 0.0529, 0.871], ["O", 0.6636, 0.5018, 0.7883], ["Hf", 0.9679, 0.019, 0.7575], ["Ga", 0.6923, 0.0527, 0.8637], ["Ga", 0.8425, 0.8482, 0.6926], ["N", 0.9949, 0.9969, 0.9609], ["N", 0.4923, 0.8296, 0.7206], ["O", 0.92, 0.7416, 0.9066], ["Hf", 0.6768, 0.0037, 0.6992], ["O", 0.4925, 0.3309, 0.7184], ["O", 0.3728, 0.5248, 0.7164], ["O", 0.6631, 0.8288, 0.962], ["N", 0.523, 0.5771, 0.8482], ["N", 0.055, 0.5776, 0.8994], ["Ga", 0.2918, 0.4788, 0.7956], ["O", 0.495, 0.1683, 0.911], ["N", 0.671, 0.9123, 0.8375], ["N", 0.2086, 0.3684, 0.8345], ["O", 0.811, 0.3422, 0.9089], ["N", 0.4989, 0.9874, 0.9586], ["O", 0.838, 0.6729, 0.9634], ["O", 0.6836, 0.5036, 0.9111], ["Hf", 0.9002, 0.4201, 0.8682], ["O", 0.994, 0.4991, 0.6651], ["O", 0.1612, 0.3421, 0.9619], ["O", 0.0178, 0.8689, 0.7193], ["N", 0.5001, 0.9995, 0.6676], ["N", 0.8379, 0.4946, 0.7271], ["O", 0.5863, 0.1438, 0.8487], ["Ga", 0.1596, 0.0035, 0.6882], ["O", 0.0282, 0.3196, 0.7156], ["Hf", 0.1313, 0.8223, 0.751], ["Ga", 0.6596, 0.1674, 0.7647], ["Ga", 0.0504, 0.2321, 0.8626], ["N", 0.7876, 0.3255, 0.7899], ["N", 0.8486, 0.1697, 0.9592], ["O", 0.3125, 0.6822, 0.843], ["Hf", 0.3387, 0.4731, 0.8734], ["N", 0.3738, 0.8828, 0.9009], ["O", 0.1639, 0.6899, 0.7212], ["Hf", 0.8322, 0.8318, 0.9347], ["Hf", 0.8709, 0.5407, 0.9318], ["O", 0.1647, 0.8311, 0.9629], ["N", 0.4702, 0.6617, 0.7884], ["Ga", 0.4624, 0.811, 0.764], ["O", 0.1405, 0.4971, 0.7807], ["O", 0.6648, 0.0188, 0.9052], ["O", 0.5006, 0.1869, 0.778], ["Ga", 0.5091, 0.7341, 0.8321], ["Hf", 0.3197, 0.3519, 0.6938], ["Ga", 0.9727, 0.3369, 0.7965], ["Hf", 0.4973, 0.1646, 0.6913], ["O", 0.7366, 0.4513, 0.8522], ["O", 0.3086, 0.3125, 0.7825], ["N", 0.3293, 0.1673, 0.667], ["O", 0.396, 0.3569, 0.8963], ["N", 0.8545, 0.0126, 0.718], ["O", 0.8264, 0.6619, 0.6662], ["Hf", 0.6988, 0.6269, 0.8734], ["O", 0.3211, 0.0014, 0.7191], ["O", 0.6509, 0.75, 0.9054], ["N", 0.0007, 0.0045, 0.6674], ["N", 0.9497, 0.1534, 0.7883], ["N", 0.6636, 0.8276, 0.6695], ["O", 0.3476, 0.1704, 0.9619], ["Hf", 0.3283, 0.8165, 0.6923], ["O", 0.8591, 0.7637, 0.8481], ["O", 0.3297, 0.671, 0.6646], ["O", 0.6866, 0.6743, 0.7168], ["O", 0.2168, 0.0236, 0.8996], ["Ga", 0.5256, 0.686, 0.6995], ["N", 0.6806, 0.3509, 0.9597], ["Hf", 0.5094, 0.8157, 0.9261], ["O", 0.164, 0.0119, 0.7715], ["Ga", 0.9876, 0.1646, 0.6898], ["O", 0.39, 0.2015, 0.8355], ["N", 0.1846, 0.8526, 0.849], ["O", 0.6445, 0.157, 0.7218], ["Ga", 0.7737, 0.9838, 0.8016], ["O", 0.3501, 0.6199, 0.905], ["Ga", 0.8267, 0.504, 0.7705], ["Hf", 0.1641, 0.6996, 0.815], ["O", 0.9353, 0.0014, 0.9022], ["O", 0.8737, 0.2215, 0.8556], ["Ga", 0.2328, 0.2131, 0.8218], ["O", 0.491, 0.4891, 0.9627], ["N", 0.1119, 0.3336, 0.9003], ["O", 0.294, 0.8171, 0.7777], ["O", 0.1758, 0.8459, 0.6654], ["Ga", 0.6533, 0.6674, 0.7832], ["Hf", 0.1666, 0.5064, 0.9306], ["Hf", 0.6034, 0.3089, 0.8203], ["O", 0.0099, 0.5091, 0.9621], ["Ga", 0.2197, 0.7335, 0.8796], ["O", 0.1909, 0.1749, 0.7205], ["Hf", 0.5038, 0.3536, 0.9332], ["Hf", 0.342, 0.1881, 0.7546], ["N", 0.8093, 0.8479, 0.778], ["Hf", 0.6987, 0.5104, 0.6987], ["O", 0.0769, 0.0827, 0.8462], ["O", 0.8281, 0.158, 0.6656], ["O", 0.3346, 0.6675, 0.9609], ["O", 0.161, 0.3226, 0.6639]]}, "definitions": "The barrier for holes is the channel's valence edge less the insulator's, and that for electrons is the insulator's conduction edge less the channel's. By our own rule, the glass's valence edge passes over one filled level for every 20 anions, which in oxides usually puts it 0.2 to 0.7 eV under the highest, and with nitrogen can put it further. Its conduction edge passes over up to as many empty levels that are spread over fewer than ten atoms.", "run_times": ["r²SCAN and HSE06 on the channel's crystal (8 atoms): 8 s on 16 vCPUs (Intel Xeon).", "melt, quench and vibrations of the glass with PET-MAD, 6 runs (110 atoms): 937 to 1,235 s each on 4 vCPUs (Intel Xeon).", "r²SCAN relaxation of the glass in the DFT code, 6 runs (110 atoms): 159 to 661 s each on 16 vCPUs (AMD EPYC, Intel Xeon).", "levels of the glass in the DFT code, once with HSE06 and twice with dielectric-dependent PBE0, 6 runs (110 atoms): 504 to 989 s each on 16 vCPUs (AMD EPYC, Intel Xeon).", "melt and quench of the insulator on the channel with PET-MAD, 10 runs (281 atoms): 1,004 to 1,650 s each on 16 vCPUs (AMD EPYC).", "r²SCAN relaxation of the stack in the DFT code, 10 runs (377 atoms): 273 to 536 s each on 16 vCPUs (AMD EPYC, Intel Xeon)."]}